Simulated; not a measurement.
{"formula": "CrPaSe4", "space_group": "C2/c", "property": "Bader charges", "method": {"name": "r²SCAN, with Bader's analysis of the density", "program": "our DFT code", "known_error": "In our tests on over 100 crystals, our DFT code's and VASP's mean charges of an element differed by 0.01 e in the median, and by about 0.3 e at most, in perchlorates, where our DFT code's match a calculation with all the electrons."}, "notes": ["Sites are numbered by element in the order of the structure's list, and are given only where an element's atoms differ by 0.05 e or more.", "A Bader charge is not an oxidation state: in a salt it's usually smaller, and in an alloy it also counts how the atoms share the space.", "Our own script averages the atoms' charges, and gives any maximum of the density on a bond between two like atoms of a non-metal or metalloid to those atoms.", "The values leave out spin–orbit coupling.", "The remaining notes are on the crystal's structure and ground state.", "Few compounds of Pa have been made, so a missing competing phase is likelier than usual.", "r²SCAN can choose the wrong magnetic order, or give one to a crystal that really has none."], "caution": "The crystal's structure or ground state is in some doubt; see the notes after the results.", "values": {"mean_charges_e": {"Cr": 1.27, "Pa": 2.16, "Se": -0.86}, "charges_of_unlike_sites_e": {"Se1": -0.82, "Se2": -0.89}, "mean_basin_volumes_Å3": {"Cr": 11.1, "Pa": 19.8, "Se": 27.4}}, "structure": {"cell": {"a": 8.148, "b": 13.519, "c": 6.403, "beta": 127.12}, "sites": [["Cr", "4e", 0, 0.0741, 0.25], ["Pa", "4e", 0, 0.6358, 0.25], ["Se", "8f", 0.1456, 0.2137, 0.1468], ["Se", "8f", 0.2505, 0.036, 0.7354]], "relaxed_in": "r²SCAN", "starting_structure": "a calculated one from the Alexandria database"}, "ground_state": {"method": "r²SCAN", "program": "our DFT code", "energy_above_hull_meV_per_atom": 44, "magnetic_order": "ferromagnetic"}, "notes_on_the_results": {"notes": ["The remaining notes are on the crystal's structure and ground state.", "The gap depends on the magnetic order: on the k-points of the final runs in r²SCAN, an order with opposed spins at +6.1 meV per Cr has a gap about 0.3 eV wider than the given order's.", "Without a U, the gap in r²SCAN of a compound with moments on an open d shell can be several times too narrow."]}, "run_times": {"this_property": ["Our DFT code, r²SCAN single point with Bader charges (12 atoms, 192 k-points, spin-polarised): 81 s on 16 vCPUs (Intel Xeon)."]}}